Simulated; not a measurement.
{"formula": "BaSiO3", "space_group": "P2_12_12_1", "property": "point defect", "of": {"defect": "Cl on O's site", "site": ["O", "4a", 0.2408, 0.0762, 0.904]}, "method": {"name": "r²SCAN supercell at one k-point, searched from several starting structures in PBEsol, corrected for its size, and set against HSE06's band edges", "program": "VASP 6.6.1, with our DFT code for the band edges and the permittivity, and pydefect 0.10.1 for the correction"}, "notes": ["The remaining notes are on the crystal's structure and ground state.", "A real form can lie above another if it is made at high pressure or temperature. DFT can also misrank two forms, as r²SCAN puts rutile above anatase, and hcp Co above bcc.", "The gap in r²SCAN is typically 20 to 30% too narrow, by our tests."], "caution": "Some of these results are doubtful; see the notes after them.", "values": {"stable_charges": null, "transition_levels": null, "formation_energy_with_fermi_level_at_valence_band_top_eV": null, "formation_energy_with_fermi_level_in_mid_gap_eV": null}, "structure": {"cell": {"a": 4.589, "b": 5.618, "c": 12.475}, "sites": [["Ba", "4a", 0.229, 0.1867, 0.1426], ["Si", "4a", 0.1759, 0.8004, 0.9266], ["O", "4a", 0.1771, 0.2794, 0.5434], ["O", "4a", 0.2408, 0.0762, 0.904], ["O", "4a", 0.2436, 0.6141, 0.8329]], "relaxed_in": "r²SCAN", "starting_structure": "a calculated one from the Materials Project"}, "ground_state": {"method": "r²SCAN", "program": "our DFT code", "energy_above_hull_meV_per_atom": 15, "magnetic_order": "none"}, "notes_on_the_results": {"notes": ["Charges from +1 to −3 were calculated, in a supercell of 80 atoms whose images lie 10.8 Å apart. There, at one mean-value k-point, away from Γ, VASP relaxed 40 defect structures with PBEsol, and then, with r²SCAN, the best at each charge that the defect held. A relaxation stops, often at its first step in the second functional, once it is predicted to gain under 4 meV more in the first or 8 meV in the second, and that gain is counted. One that runs out of steps may have up to 50 meV left. The size correction (after Kumagai and Oba) uses a static permittivity of 10.3 to 16.2 by axis. Each of three sites of O had its own search through the charges. The numbers here are for the site O2, on which the defect costs least in PBEsol at a charge of +1.", "The band edges are HSE06's, by our DFT code, 6.4 eV apart. Aligned by the mean electrostatic potential, HSE06's valence-band top lies 0.80 eV below r²SCAN's, and its conduction-band bottom 0.27 eV above r²SCAN's, whose gap is 5.31 eV with the supercell's settings. Unless it is said below, a deep level stays put while those edges move, so its depth changes by that edge's shift.", "The defect's levels aren't settled, since at a charge of −2 and −3 the whole cell rearranged. Started from the same rearrangement, the perfect supercell gains nothing that matters in PBEsol, so the rearrangement is the defect's own, and reaches too far for this cell.", "The study goes on without counting those runs of the defect, so none of the numbers below is settled. That leaves no calculated state at a charge of −2 and −3, though one there may be stable. It may lie far lower, so any formation energy below may be far too high, and any charge beyond those that were calculated is a guess. As the Fermi level rises through the gap, the defect's charge goes from +1 to −1. (+1/−1) lies 4.78 eV above the valence-band top and 1.60 eV below the conduction-band bottom. It takes more than one electron at once (negative U), and there the charge 0 lies 0.46 eV higher. A missing state could only deepen the donor level.", "At a charge of +1, it has 1 Si at 2.10 Å and 1 Ba at 3.06 Å, where O had 1 Si at 1.60 Å and 1 Ba at 2.76 Å. At a charge of −1, it has 6 O at 2.91 to 3.40 Å, 4 Ba at 2.92 to 3.22 Å and 2 Si at 3.13 to 3.55 Å, where O had 1 Si at 1.60 Å, 2 Ba at 2.67 to 2.76 Å and 1 O at 3.15 Å (of which 1 Si is now 3.75 Å away), and lies 2.4 Å off the site, and one O atom has moved 1.4 Å away from the defect's site.", "Formation energy, not settled: 1.45 eV with the Fermi level in mid-gap (−1.74 eV at the valence-band top and 1.43 eV at the conduction-band bottom), under the conditions of growth that favour the defect most, with chemical potentials, counted from the elements at 0 K, of −3.43 eV for Cl and −4.67 eV for O, in equilibrium with elemental Si, solid Ba₂Si₃O₈ from the Materials Project and solid Ba₂SiO₃Cl₂ (structure by analogy). Where the energy is below zero, the defect would form until it had moved the Fermi level.", "At a charge of −1 the defect can capture a hole from the valence-band top, which frees 4.32 eV. Its luminescence isn't settled, since its levels aren't, so these numbers are only for information. The atoms then rearrange, by 22.3 amu^½ Å in mass-weighted distance, and give 2.14 eV to phonons, so the emission peaks at 2.18 eV. Of that relaxation, 0.48 eV is the correction for the cell's size, mostly for the ions' polarisation beyond it. The motion and its forces are only those within the cell. An atom moves by 1.5 Å or more, so that distance is too long if a like site lies nearer. By the forces that set off that motion, the phonons' mean energy is 52 meV, and so the Huang–Rhys factor is 41. That makes the band 0.78 eV wide at half its height in the cold, and 0.90 eV at 300 K. The two states' parabolas cross 0.55 eV up, which is the classical barrier to capture without light. Any error in HSE06's gap passes into these energies. This capture is at the level (0/−1), 4.32 eV above the valence-band top and 2.06 eV below the conduction-band bottom. That isn't among the levels above, since the state at a charge of 0 misses being stable by 0.46 eV where it comes nearest. In that state, with one unpaired electron and 66% of the atoms' spin on one Si and two O, it has 1 Si at 2.49 Å, 4 O at 2.83 to 2.95 Å and 4 Ba at 3.03 to 3.35 Å, where O had 1 Si at 1.60 Å, 4 O at 2.62 to 3.15 Å and 3 Ba at 2.67 to 3.04 Å, and one Si atom has moved 1.0 Å away from the defect's site.", "At a charge of −1, −2 and −3 at least one starting structure didn't settle, or rearranged the whole cell, and is left out.", "The levels on the other sites are only for information, and are from r²SCAN's energies, counted from HSE06's valence-band top. On O3 it costs 0.08 eV more in mid-gap, and has (+1/−1) at 4.53 eV. On O1 it costs 1.55 eV more in mid-gap, and has (+1/−1) at 3.82 eV.", "These further numbers aren't settled. States at a charge of −2 and −3 aren't counted, since the whole cell rearranged. If they are counted, then by r²SCAN's own states, at +1, 0, −1, −2 and −3, the uncounted state at a charge of −2 misses being stable by 0.02 eV, and the uncounted state at a charge of −3 misses being stable by 0.59 eV.", "At a charge of −1 it has moved so far that it is really an interstitial beside a vacancy. Only the nearest neighbours are listed, so longer bonds may be left out. An element's sites are numbered in the order in which the structure lists them.", "The remaining notes are on the crystal's structure and ground state.", "The crystal lies 15 meV per atom above another structure of this formula, one from the Materials Project in space group C2/c."], "on_the_method": {"known_error": "Twenty donors' levels were 0.15 eV from measured ones on average, but the seven deeper than 0.1 eV were 0.4 off and the worst 1.4; formation energies were 0.5 eV off for Schottky and Frenkel pairs, nearly all in halides, and a like calculation of neutral oxygen vacancies was 0.8 eV off."}}, "run_times": {"this_property": ["Our DFT code, r²SCAN single point (20 atoms, 32 k-points): 8 s on 4 vCPUs (AMD EPYC 9R45).", "Our DFT code, HSE06 single point with band energies (20 atoms, 18 k-points, bands at 7 k-points): 71 s on 16 vCPUs (AMD EPYC 9R45).", "Our DFT code, r²SCAN single point with band energies (20 atoms, 64 k-points, bands at 4 k-points): 16 s on 4 vCPUs (Intel Xeon 6975P-C).", "Our DFT code, r²SCAN DFPT Γ-point phonons, permittivity and Born charges with their ground state (20 atoms, 32 k-points, further k-points of its own for the field's response): 47 s on 16 vCPUs (AMD EPYC).", "pydefect, finite-size charge corrections, 40 runs: 2 s each on 4 vCPUs (Intel Xeon), summing to 80 s.", "Its runs, timed or not, include those on the perfect crystal, and any on an element, but not those behind its hull of competing phases."]}}